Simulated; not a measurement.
{"material": "amorphous Si₇₀Al₁₆Zr₁₄ oxynitride with 38% N", "family": "silicate glasses and oxynitrides", "design": {"base": "Si", "second": "Zr", "second_percent": 14, "third": "Al", "third_percent": 16, "fourth": null, "fourth_percent": 0, "nitrogen": 38}, "nominal_atomic_percent": {"Al": 6.12, "N": 23.46, "O": 38.28, "Si": 26.78, "Zr": 5.36}, "method": "One cell of this glass, which learned potentials quenched from the melt and DFT then relaxed. One cell's values scatter about the glass's. Springs kept the hot anions from pairing. So fast a quench leaves more disorder than a real glass has, and the composition may really crystallise or unmix. VASP then calculated the cells in r²SCAN+rVV10 at one k-point, without spin. A cell counts as relaxed if no force is over 0.15 eV/Å. A learned potential proposes how the ions follow a strain or a field, and directions in which it slides are pinned. That can leave one cell's modulus a fifth too high. The moduli are Voigt's averages, an upper bound. Neighbours are counted within 1.32 times the cation's usual distance to its three nearest anions, and their means are over the cations. The mean bond length averages each kind of bond's median. The formation energy is from the elements' crystals and molecules, whose runs had their own cutoff and k-meshes, with no correction. The electrons' responses are plain r²SCAN's. The spectrum is of independent electrons on a finer mesh, with the empty bands raised by HSE06's shift. Tauc's line is fitted where α is 30,000 to 200,000 per cm, and no gap is given where it ends well below the cells' lowest transitions. The index is at 633 nm, from ε∞ in a finite field, with that spectrum's dispersion.", "check_against_measurements": {"summary": "Against measurements on dense films and bulk glasses of oxides and oxynitrides, this method's mean error, and its root-mean-square error in a change, were: density 1% low and 5% (45 cases); Young's modulus 18% low and 21% (29 cases); index 1% high and 3% (34 cases); dielectric constant κ 3% low and 37% (76 cases); Tauc gap 13% low and 23% (31 cases, and 1 with no value). Over amorphous materials of all sorts, they were 1% high and 2% for 50 bond lengths, and 1% high and 13% for 53 coordination numbers. No formation energy or thermal conductivity was compared.", "properties": {"density": {"bar": "met", "least_change_taken_as_resolved": "12%"}, "Young's modulus": {"bar": "missed, with an error in a change of 21% (23% among films), against a bar of 11% and 64% for predicting no change", "least_change_taken_as_resolved": "26%"}, "refractive index": {"bar": "missed, with an error in a change of 4.1% among films, against a bar of 3.5% and 19% for predicting no change", "least_change_taken_as_resolved": "7%"}, "dielectric constant κ": {"bar": "missed, with an error in a change of 37% (45% among films), against a bar of 15% and 90% for predicting no change", "least_change_taken_as_resolved": "45%"}, "Tauc gap": {"bar": "missed, with an error in a change of 23%, against a bar of 9% and 39% for predicting no change", "least_change_taken_as_resolved": "26%"}, "mean bond length": {"bar": "missed, with an error in a change of 2.7% among films, against a bar of 2% and 22% for predicting no change", "least_change_taken_as_resolved": "4%"}, "mean coordination number": {"bar": "missed, with an error in a change of 13% (15% among films), against a bar of 10% and 69% for predicting no change", "least_change_taken_as_resolved": "17%"}}}, "atoms_in_the_cell": {"Al": 6, "N": 24, "O": 39, "Si": 27, "Zr": 6}, "density_g_per_cm3": 3.189, "youngs_modulus_gpa": 123.399, "mean_coordination": 4.231, "mean_bond_length_angstrom": 1.79, "formation_energy_ev_per_atom": -2.286, "static_dielectric_constant": 8.354, "refractive_index": 1.852, "tauc_gap_ev": 4.046, "bulk_modulus_gpa": 79.566, "shear_modulus_gpa": 49.697, "electronic_dielectric_constant": 3.331, "hse06_gap_between_levels_at_gamma_ev": 3.249, "failures": [], "structure_from_the_learned_potential": {"cubic_cell_side_angstrom": 10.824, "positions_angstrom": {"Al": [[6.303, 10.387, 6.685], [7.707, 5.413, 7.714], [2.238, 0.294, 0.344], [1.326, 3.53, 10.126], [2.929, 4.844, 2.528], [9.03, 7.394, 9.974]], "N": [[5.75, 5.017, 4.498], [2.405, 0.892, 2.158], [3.0, 0.491, 7.724], [6.599, 3.502, 1.336], [6.907, 0.157, 10.515], [0.02, 4.075, 8.867], [3.739, 3.414, 1.73], [3.229, 8.731, 8.273], [5.477, 7.796, 4.374], [0.996, 6.702, 8.149], [1.017, 10.539, 9.554], [9.715, 10.21, 0.739], [9.807, 8.857, 9.164], [3.886, 10.662, 10.357], [7.559, 6.434, 6.074], [3.32, 9.282, 3.228], [8.629, 4.339, 4.338], [2.786, 7.158, 10.574], [9.084, 6.366, 8.434], [1.812, 0.099, 5.064], [7.449, 3.804, 6.55], [0.405, 9.984, 3.287], [4.516, 10.074, 5.73], [4.453, 1.927, 4.088]], "O": [[10.131, 5.253, 2.246], [10.261, 3.502, 6.159], [1.495, 9.336, 0.949], [7.311, 9.025, 5.938], [1.708, 6.117, 1.963], [5.025, 1.01, 1.636], [6.715, 1.037, 5.719], [1.746, 4.415, 6.777], [5.239, 8.164, 1.042], [5.476, 7.743, 7.087], [9.271, 0.827, 9.4], [6.777, 6.565, 2.406], [7.577, 7.242, 10.797], [4.816, 5.155, 0.074], [2.705, 4.494, 4.234], [5.019, 2.38, 10.305], [7.542, 9.087, 1.759], [7.145, 2.232, 3.724], [4.866, 3.189, 7.056], [3.063, 6.753, 6.359], [9.144, 2.803, 1.781], [5.491, 10.431, 8.229], [5.913, 10.425, 3.645], [7.016, 1.93, 8.372], [9.827, 0.879, 5.07], [7.787, 0.836, 2.03], [10.43, 7.787, 1.826], [6.572, 4.582, 8.744], [0.823, 1.896, 7.58], [4.113, 6.237, 2.632], [2.562, 4.603, 9.787], [0.693, 3.637, 0.86], [10.586, 6.362, 10.581], [0.347, 3.254, 3.429], [0.517, 6.366, 5.507], [1.98, 1.9, 9.988], [4.251, 6.156, 8.562], [10.424, 9.37, 6.017], [7.897, 10.349, 7.781]], "Si": [[3.989, 7.385, 7.574], [6.311, 3.292, 7.795], [10.468, 3.591, 2.021], [4.744, 9.368, 4.168], [1.61, 6.096, 6.67], [7.318, 4.936, 5.212], [1.669, 1.01, 8.629], [6.423, 7.66, 5.78], [0.002, 9.379, 1.761], [10.622, 5.74, 8.893], [0.194, 6.34, 1.423], [7.964, 10.465, 1.026], [2.105, 10.496, 3.337], [6.784, 7.736, 1.272], [7.671, 0.611, 9.033], [5.121, 3.631, 0.638], [10.158, 10.375, 9.899], [3.619, 5.758, 9.987], [0.514, 3.468, 7.37], [5.253, 0.831, 0.025], [3.088, 10.794, 6.135], [5.971, 1.118, 4.226], [3.822, 1.856, 2.417], [0.08, 10.516, 4.917], [7.575, 2.464, 2.048], [5.54, 6.35, 3.44], [3.989, 10.216, 8.709]], "Zr": [[8.536, 2.408, 5.325], [3.387, 7.905, 1.551], [4.234, 3.719, 5.184], [1.561, 8.284, 9.422], [9.059, 8.614, 7.181], [10.56, 4.792, 4.522]]}}, "structure_relaxed_by_dft": {"cubic_cell_side_angstrom": 10.812, "positions_angstrom": {"Al": [[6.298, 10.366, 6.678], [7.699, 5.405, 7.714], [2.234, 0.287, 0.343], [1.353, 3.531, 10.116], [2.923, 4.845, 2.526], [9.018, 7.393, 9.956]], "N": [[5.738, 5.007, 4.498], [2.39, 0.894, 2.149], [3.006, 0.495, 7.715], [6.606, 3.505, 1.334], [6.896, 0.158, 10.506], [0.03, 4.066, 8.862], [3.736, 3.42, 1.724], [3.217, 8.726, 8.249], [5.476, 7.788, 4.357], [1.016, 6.686, 8.153], [1.018, 10.533, 9.54], [9.693, 10.197, 0.726], [9.812, 8.843, 9.14], [3.885, 10.651, 10.348], [7.566, 6.438, 6.065], [3.313, 9.276, 3.223], [8.621, 4.319, 4.335], [2.786, 7.159, 10.556], [9.087, 6.369, 8.405], [1.808, 0.088, 5.059], [7.423, 3.812, 6.551], [0.4, 9.971, 3.282], [4.513, 10.06, 5.722], [4.434, 1.939, 4.088]], "O": [[10.118, 5.241, 2.251], [10.241, 3.495, 6.167], [1.48, 9.329, 0.935], [7.309, 9.03, 5.907], [1.707, 6.107, 1.95], [5.012, 1.016, 1.642], [6.692, 1.04, 5.72], [1.75, 4.407, 6.762], [5.223, 8.154, 1.05], [5.48, 7.757, 7.067], [9.259, 0.826, 9.365], [6.774, 6.55, 2.399], [7.559, 7.253, 10.77], [4.819, 5.168, 0.092], [2.687, 4.502, 4.233], [5.025, 2.386, 10.294], [7.533, 9.075, 1.772], [7.128, 2.24, 3.731], [4.849, 3.185, 7.059], [3.076, 6.737, 6.347], [9.147, 2.785, 1.8], [5.489, 10.418, 8.221], [5.902, 10.424, 3.639], [7.013, 1.917, 8.347], [9.817, 0.879, 5.069], [7.774, 0.835, 2.038], [10.412, 7.774, 1.831], [6.572, 4.573, 8.755], [0.837, 1.89, 7.561], [4.103, 6.228, 2.634], [2.586, 4.596, 9.752], [0.685, 3.653, 0.845], [10.565, 6.355, 10.569], [0.375, 3.247, 3.429], [0.507, 6.362, 5.512], [1.986, 1.898, 9.983], [4.276, 6.169, 8.557], [10.408, 9.346, 6.014], [7.881, 10.305, 7.781]], "Si": [[3.996, 7.387, 7.56], [6.298, 3.288, 7.799], [10.47, 3.579, 2.024], [4.741, 9.359, 4.158], [1.615, 6.094, 6.668], [7.312, 4.932, 5.207], [1.677, 1.012, 8.621], [6.428, 7.659, 5.758], [10.802, 9.368, 1.756], [10.617, 5.73, 8.881], [0.186, 6.328, 1.42], [7.948, 10.455, 1.026], [2.098, 10.489, 3.329], [6.772, 7.728, 1.269], [7.654, 0.594, 9.017], [5.129, 3.638, 0.643], [10.145, 10.363, 9.872], [3.631, 5.762, 9.975], [0.517, 3.46, 7.365], [5.244, 0.831, 0.031], [3.084, 10.771, 6.132], [5.95, 1.128, 4.225], [3.803, 1.864, 2.417], [0.078, 10.494, 4.913], [7.573, 2.468, 2.063], [5.534, 6.335, 3.434], [3.989, 10.205, 8.704]], "Zr": [[8.517, 2.395, 5.346], [3.365, 7.888, 1.563], [4.203, 3.727, 5.196], [1.559, 8.284, 9.415], [9.034, 8.561, 7.156], [10.555, 4.78, 4.529]]}}, "run_times": ["melt and quench on the learned potential PET-MAD-S 1.6 (with VASP's single points, to correct its pressure), 6 runs (99 to 102 atoms): 3,293 to 5,139 s each on 4 vCPUs (AMD EPYC, Intel Xeon).", "r²SCAN+rVV10 relaxation in VASP, 6 runs (99 to 102 atoms): 301 to 398 s each on 16 vCPUs (AMD EPYC, Intel Xeon).", "r²SCAN response to a field in VASP, 4 runs (99 to 102 atoms): 748 to 1,374 s each on 16 vCPUs (AMD EPYC, Intel Xeon).", "r²SCAN+rVV10 force constants in VASP, 4 runs (99 to 102 atoms): 479 to 676 s each on 16 vCPUs (AMD EPYC).", "r²SCAN+rVV10 elastic constants in VASP, 6 runs (99 to 102 atoms): 554 to 720 s each on 16 vCPUs (AMD EPYC, Intel Xeon).", "HSE06 levels in VASP, 4 runs (99 to 102 atoms): 108 to 188 s each on 16 vCPUs (AMD EPYC, Intel Xeon).", "r²SCAN optical spectrum in VASP, 4 runs (99 to 102 atoms): 346 to 576 s each on 16 vCPUs (AMD EPYC, Intel Xeon)."]}